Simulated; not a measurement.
{"formula": "CoSiF6", "space_group": "R-3", "property": "Bader charges", "method": {"name": "r²SCAN+U (U = 2.3 eV on Co), with Bader's analysis of the density", "program": "our DFT code", "known_error": "In our tests on over 100 crystals, our DFT code's and VASP's mean charges of an element differed by 0.01 e in the median, and by about 0.3 e at most, in perchlorates, where our DFT code's match a calculation with all the electrons."}, "notes": ["A Bader charge is not an oxidation state: in a salt it's usually smaller, and in an alloy it also counts how the atoms share the space.", "Our own script averages the atoms' charges, and gives any maximum of the density on a bond between two like atoms of a non-metal or metalloid to those atoms.", "The remaining notes are on the crystal's structure and ground state.", "In our tests on five chlorides and bromides, the gap in r²SCAN with a U was up to 1.5 eV too narrow. We have tested no fluoride, whose gap may be several eV too narrow.", "r²SCAN+U can choose the wrong magnetic order, or give one to a crystal that really has none."], "caution": "The crystal's structure or ground state is in some doubt; see the notes after the results.", "values": {"mean_charges_e": {"Co": 1.62, "Si": 3.42, "F": -0.84}, "mean_basin_volumes_Å3": {"Co": 9.2, "Si": 2.3, "F": 12.9}}, "structure": {"cell": {"a": 4.904, "c": 12.834}, "sites": [["Co", "3a", 0, 0, 0], ["Si", "3b", 0, 0, 0.5], ["F", "18f", 0.0376, 0.4009, 0.2427]], "relaxed_in": "r²SCAN+U (U = 2.3 eV on Co)", "starting_structure": "a calculated one from the Alexandria database"}, "ground_state": {"method": "r²SCAN+U", "program": "our DFT code", "energy_above_hull_meV_per_atom": 0, "magnetic_order": "antiferromagnetic", "kind_of_order_is_decided_in_this_method": false}, "notes_on_the_results": {"notes": ["The remaining notes are on the crystal's structure and ground state.", "The magnetic order is undecided, since the lowest states are too close to rank with confidence."]}, "run_times": {"this_property": ["Our DFT code, r²SCAN+U single point with Bader charges (16 atoms, 256 k-points, spin-polarised): 18 s on 16 vCPUs (AMD EPYC)."]}}